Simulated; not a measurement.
{"formula": "KPbYBr6", "space_group": "P-31c", "property": "spin–orbit splittings at the band edges", "method": {"name": "r²SCAN with spin–orbit coupling", "program": "dft", "known_error": "In our tests on 11 semiconductors with no atom heavier than tellurium, r²SCAN's split-off energies were typically 5% under the measured ones (in Carrier and Wei, arXiv:cond-mat/0403409), while its gaps are usually too narrow, and its spin splittings have had only one test against measurement (Sakano et al., arXiv:1205.3005)."}, "notes": ["The bands, and so the gap, were made self-consistent with spin–orbit coupling, with no atom moved.", "The crystal has an inversion, which with time reversal keeps every level twofold, so no band's spins are split.", "Coordinates of k are in the reciprocal axes of the conventional cell.", "The remaining notes are on the crystal's structure and ground state.", "The gap of a halide in r²SCAN+rVV10 is typically 25 to 35% too narrow, by our tests.", "With spin–orbit coupling a gap in r²SCAN+rVV10 is usually too narrow, so it needn't be nearer the real one than the gap without."], "caution": "Some of these results are doubtful; see the notes after them.", "values": {"r²SCAN_gap_without_the_coupling_eV": 4.53, "r²SCAN_gap_with_the_coupling_eV": 3.66, "valence_top_at": "near k = (0.37, −0.17, 0.08)", "conduction_bottom_at": "near k = (0.33, 0.33, 0.25)", "valence_spin_splitting_meV": 0, "valence_spin_splitting_coefficient_α_eV_Å": 0, "conduction_spin_splitting_meV": 0, "conduction_spin_splitting_coefficient_α_eV_Å": 0}, "structure": {"cell": {"a": 7.538, "c": 13.392}, "sites": [["K", "2b", 0, 0, 0], ["Pb", "2c", "1/3", "2/3", 0.25], ["Y", "2d", "2/3", "1/3", 0.25], ["Br", "12i", 0.0224, 0.3745, 0.6285]], "relaxed_in": "r²SCAN+rVV10", "starting_structure": "a calculated one from the Alexandria database"}, "ground_state": {"method": "r²SCAN+rVV10", "program": "dft", "energy_above_hull_meV_per_atom": 25, "magnetic_order": "none"}, "notes_on_the_results": {"notes": ["Without the coupling, the conduction edge at Γ has three levels within 137 meV. With it, the second pair of levels there lies 40 meV higher than the first, and the third 908 meV higher. The closest fit to one threefold level has a split-off energy of 881 meV, with the reverse of the coupling's sign in p orbitals. That doesn't count as a value, since without the coupling another level lies only 22 meV beyond them, and may be among those pairs.", "Without the coupling, the valence edge isn't a threefold level that lies clear of the other bands, so it gets no split-off energy."]}, "run_times": {"this_property": ["r²SCAN single point, 2 runs (18 atoms): 13 s (18 k-points) and 20 s (75 k-points) on 4 vCPUs (Intel Xeon).", "r²SCAN single point with band energies, 3 runs (18 atoms, 18 k-points): from 9 s (bands at 29 k-points) to 20 s (bands at 37 k-points) on 16 vCPUs, summing to 42 s.", "r²SCAN+SOC single point with band energies (18 atoms, 18 k-points, with a search for the band edges over many further k-points): 27 s on 16 vCPUs (Intel Xeon).", "Together these used 21 vCPU-minutes."]}}